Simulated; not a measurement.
{"formula": "BaSrFe2O6", "space_group": "P4/mmm", "property": "magnetic ground state among collinear orders", "method": {"name": "r²SCAN+U (U = 2.5 eV on Fe)", "program": "dft", "known_error": "On oxides and halides with a U in our tests, it told rightly whether a magnet has a net moment or is an antiferromagnet in 158 of 184, missed measured ordered moments by 0.3 μB on average, and gave an order to 10 of 11 that really have none. Its competing phases and elements may have used any of our builds. Put on one zero, their energies agreed within 0.13 meV per atom in nine of ten, but about one magnetic run in fifty ended in another state."}, "notes": ["The moments are spins alone, and a site's is that within a sphere whose radius is about 0.4 of its atom's shortest bond.", "A label such as O1 counts that element's sites, in the structure's order.", "The polarisation is averaged over about 0.1 eV."], "caution": "Some of these results are doubtful; see the notes after them.", "structure": {"cell": {"a": 3.906, "c": 7.809}, "sites": [["Ba", "1a", 0, 0, 0], ["Sr", "1b", 0, 0, 0.5], ["Fe", "2h", 0.5, 0.5, 0.2546], ["O", "1c", 0.5, 0.5, 0], ["O", "1d", 0.5, 0.5, 0.5], ["O", "4i", 0, 0.5, 0.2595]], "relaxed_in": "r²SCAN+U (U = 2.5 eV on Fe)", "starting_structure": "a calculated one from the Alexandria database"}, "values": {"magnetic_order": "ferromagnetic", "kind_of_order_is_decided_in_this_method": true, "net_moment_μB_per_formula_unit": 8.0, "magnetisation_T": 0.78, "site_moments_μB": {"Fe": 3.52, "O1": 0.06, "O2": 0.04, "O3": 0.04}, "spin_polarisation_at_fermi_level_percent": 77, "whole_band_gap_of_the_insulating_spin_eV": 1.12, "list_of_orders": [{"order": "parallel spins", "energy_meV_per_magnetic_atom": 0}, {"order": "spins opposed in none of the Fe–Fe pairs at 3.83 Å, none at 3.91 Å and all at 3.97 Å", "energy_meV_per_magnetic_atom": 24}, {"order": "spins opposed in none of the Fe–Fe pairs at 3.83 Å, 1/4 at 3.91 Å and none at 3.97 Å", "energy_meV_per_magnetic_atom": 30}, {"order": "spins opposed in all of the Fe–Fe pairs at 3.83 Å, none at 3.91 Å and none at 3.97 Å", "energy_meV_per_magnetic_atom": 38}, {"order": "spins opposed in all of the Fe–Fe pairs at 3.83 Å, all at 3.91 Å and all at 3.97 Å", "energy_meV_per_magnetic_atom": 357}]}, "ground_state": {"method": "r²SCAN+U", "program": "dft", "energy_above_hull_meV_per_atom": 26}, "notes_on_the_results": {"notes": ["By their coarse meshes of k-points, the list's energies can be several meV off.", "The pairs that O bridges at over 140° are Fe–O–Fe at 3.83 to 3.98 Å (178 to 180°).", "This is the lowest state found from 14 collinear starts. The list's distances and energies, per Fe, are from rougher runs with fewer k-points, on the structure relaxed from parallel spins. With the two compared states relaxed and with the full k-points, the best other state lies 19.6 meV per Fe higher. The best other state turns over less often than the simplest orders do, as with two layers up and two down, or unevenly, as with one spin in four. Against parallel spins, the lowest of the simplest lies at +89 meV per Fe with the full k-points. The list leaves out further states, from +97 up.", "The Fe ions lie on a symmetry axis and, by a rough count from the net moment, may have their d level partly filled, and no run started from a Jahn–Teller distortion that alternates from ion to ion. So r²SCAN+U could have missed a gap that needs such a distortion, or an order of the orbitals or charges.", "The electrons with a U may settle in several states, and this is the lowest that a search found in this cell.", "It is a half-metal, with its gap in the minority spin. The polarisation's average reaches an edge of that gap, so the polarisation isn't a half-metal's 100% in the other spin, and the crystal may only be near one.", "The crystal comes out as a metal with its U, which suits insulators: a U favours moments, and an order of charges or orbitals that would open a gap can be missed."]}}